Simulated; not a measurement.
{"formula": "NiInNbSe3", "space_group": "P2_1/m", "property": "relaxed structure and formation energy", "method": {"name": "r²SCAN", "program": "dft", "known_error": "On compounds other than oxides and halides in our tests, it missed measured formation enthalpies by 0.06 eV per atom and volumes by 1.6% on average. Its competing phases and elements may have used any of our builds. Put on one zero, their energies agreed within 0.13 meV per atom in nine of ten, but about one magnetic run in fifty ended in another state."}, "notes": ["A learned potential took the relaxation's first steps, and DFT finished it. No distortion of lower symmetry was looked for, except any that an order of spins or orbitals brings, so the crystal may be unstable against one.", "The hull is built from a list of measured and predicted phases of these elements, in the same method. Most of those were relaxed by a learned potential and then loosely by DFT, which in a few left the potential's cell as it was.", "In our tests the cohesive energies of 22 transition metals missed by 0.4 eV per atom on average, and a compound carries its elements' errors in proportion.", "A label such as Se1 counts that element's sites, in the structure's order.", "Our list of phases has no other structure of this formula, so none was compared."], "caution": "Some of these results are doubtful; see the notes after them.", "values": {"formation_energy_eV_per_atom": -0.666, "energy_above_hull_meV_per_atom": 78, "cohesive_energy_eV_per_atom": 4.18, "band_gap_eV": 0.0, "states_at_fermi_level_per_eV_per_atom": 0.13, "unenhanced_sommerfeld_coefficient_mJ_per_K2_per_mol_of_atoms": 0.3, "density_g_per_cm3": 6.12, "volume_Å3_per_atom": 22.78, "magnetic_order": "none", "dimensions_of_bonding": 3, "is_polar": false, "nearest_neighbours_Å": {"Ni–Se": 2.36, "Nb–Se": 2.51, "In–Se": 3.0}, "neighbours": {"Ni": "4 Se (3 at 2.36 and 1 at 2.42 Å), 2 Nb at 2.70 Å and 2 Ni at 2.74 Å [NiSe₄ tetrahedron, angles 100 to 119°]", "In": "5 Se (2 at 3.00, 1 at 3.24 and 2 at 3.40 Å) and 2 In at 3.61 Å [2 more Se at 3.65 Å]", "Nb": "6 Se at 2.51 to 2.76 Å and 2 Ni at 2.70 Å [NbSe₆ octahedron, uneven bonds, angles 76 to 106°]", "Se1": "3 Ni (2 at 2.36 and 1 at 2.42 Å), 1 Nb at 2.51 Å and 1 In at 3.24 Å", "Se2": "1 Ni at 2.36 Å, 2 Nb at 2.58 Å and 2 In at 3.40 Å", "Se3": "3 Nb (2 at 2.72 and 1 at 2.76 Å) and 2 In at 3.00 Å"}, "shortest_distances_of_other_pairs_Å": {"Nb–Nb": 3.61, "In–Nb": 3.83}, "lowest_mixture_of_other_formulas": [{"formula": "NiNb4Se8", "space_group": "P6_3/mmc", "share_of_atoms": 0.542, "formation_energy_eV_per_atom": -0.954, "structure_is_from": "the Materials Project"}, {"formula": "InSe", "space_group": "P6_3/mmc", "share_of_atoms": 0.333, "formation_energy_eV_per_atom": -0.682, "structure_is_from": "the Materials Project"}, {"formula": "Ni", "share_of_atoms": 0.125}], "energy_above_that_mixture_meV_per_atom": 78}, "structure": {"cell": {"a": 8.204, "b": 3.608, "c": 9.935, "beta": 111.65}, "sites": [["Ni", "2e", 0.0238, 0.25, 0.1095], ["In", "2e", 0.4625, 0.25, 0.7893], ["Nb", "2e", 0.9641, 0.25, 0.6846], ["Se", "2e", 0.1761, 0.25, 0.9424], ["Se", "2e", 0.2661, 0.25, 0.3306], ["Se", "2e", 0.8323, 0.25, 0.3853]], "relaxed_in": "r²SCAN", "before_relaxation": {"source": "a calculated one from the Alexandria database", "space_group": "P2_1/m", "cell": {"a": 8.253, "b": 3.622, "c": 10.008, "beta": 111.69}, "sites": [["Ni", "2e", 0.0209, 0.25, 0.106], ["In", "2e", 0.4675, 0.25, 0.79], ["Nb", "2e", 0.9671, 0.25, 0.6853], ["Se", "2e", 0.1814, 0.25, 0.9438], ["Se", "2e", 0.2633, 0.25, 0.3284], ["Se", "2e", 0.8327, 0.25, 0.3874]]}}, "notes_on_the_results": {"notes": ["The states at the Fermi level are averaged over about 0.1 eV. Its bands overlap so little that this average may be what gives it most of them, so they and the Sommerfeld coefficient are only rough.", "Through its 4 Se, Ni shares edges with 2 Ni and 2 Nb, and corners with 2 Ni (Ni–Se–Ni 100°), 5 In and 1 Nb. Through its 5 Se, In shares a face with 1 Nb, edges with 2 In and 1 Nb, and corners with 5 Ni and 6 Nb. Through its 6 Se, Nb shares a face with 1 In, edges with 2 Ni, 1 In and 4 Nb, and corners with 1 Ni and 6 In.", "The formation energy is relative to ferromagnetic fcc Ni, tetragonal In, bcc Nb and trigonal Se.", "No lower state came from starting with parallel or opposed spins.", "Any gap is under 0.05 eV, as the valence and conduction bands touch or nearly do.", "Its bands, in r²SCAN, touch or overlap only slightly, and that functional can close a real gap."]}, "run_times": {"relaxation_and_ground_state": ["The learned potential PET-OMat, first guess at the structure, which DFT may not use (12 atoms): 8 s on 4 vCPUs (Intel Xeon).", "r²SCAN single point, 5 runs (12 atoms): from 18 s to 26 s (both of those: 120 k-points, light settings) on 4 vCPUs (Intel Xeon), summing to 1.8 min.", "r²SCAN single point, 8 runs (spin-polarised, light settings): from 13 s (12 atoms, 120 k-points) to 38 s (24 atoms, 60 k-points) on 16 vCPUs, summing to 3.4 min.", "r²SCAN relaxation, 2 runs (12 atoms): 18 s (320 k-points, 4 steps) and 19 s (144 k-points, 9 steps) on 16 vCPUs (AMD EPYC).", "r²SCAN single point with band energies, 3 runs (12 atoms, 168 k-points): from 8 s (bands at 30 k-points) to 36 s (bands at 252 k-points) on 16 vCPUs (Intel Xeon), summing to 68 s.", "Together these used 90 vCPU-minutes."]}}